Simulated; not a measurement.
{"formula": "MgCu4ZnIn2", "space_group": "P4/mmm", "property": "orbital make-up of the electronic states", "method": {"name": "r²SCAN, with Löwdin's projections of the states", "program": "our DFT code", "known_error": "In our tests on 61 crystals, our DFT code and VASP agreed within 0.05 eV on a centre and 1 point on a share nine times in ten, but another choice of orbitals often changes a share by 10 to 60% of itself, and typically moves a centre by 0.1 eV, or by 0.3 for an early metal's d and 0.7 for a metal's p."}, "notes": ["Our DFT code projects the states on free atoms' orbitals, made orthogonal by Löwdin's method, and our own script averages over energy, so counts and shares are approximate.", "A shell's centre is the mean energy of the middle 80% of its filled states, over all its element's atoms, and its marks are the means around their 10% and 90% points. Its count includes its share of the bonds, so a formally empty shell has one too.", "In our tests against measurement (in arXiv:1505.05245 and arXiv:2007.11150), r²SCAN put the d states of Zn and Cd 1.6 to 3.2 eV too high.", "Energies are from the Fermi level, and states are counted down to −12 eV, or −17 for Zn 3d, In 5s and In 5p. A shell may have gaps between its marks, so its centre is a mean and needn't be a level. Weight in a distant band can pull a mark far out, and the centre too.", "Densities of states are of both spins, and are converged to about 5%, except beside narrow peaks and in dips. Those at the Fermi level are averaged over about 0.1 eV, so beside a steep edge they take in its tail.", "The rest of the states lies in shells that aren't named, such as most elements' outer s, or in no orbital, as between the atoms. Most metals' empty p shells aren't projected on, so their neighbours' counts and shares take in part of that weight.", "These states are calculated without spin–orbit coupling, which would split In 5p."], "structure": {"cell": {"a": 4.385, "c": 6.263}, "sites": [["Mg", "1a", 0, 0, 0], ["Cu", "4i", 0, 0.5, 0.2627], ["Zn", "1d", 0.5, 0.5, 0.5], ["In", "1b", 0, 0, 0.5], ["In", "1c", 0.5, 0.5, 0]], "relaxed_in": "r²SCAN", "starting_structure": "a calculated one from the Open Quantum Materials Database"}, "values": {"filled_shells": {"Cu 3d": {"electrons_per_atom": 9.8, "centre_eV": -3.62, "lower_mark_eV": -4.5, "upper_mark_eV": -2.9}, "Zn 3d": {"electrons_per_atom": 10.0, "centre_eV": -7.97, "lower_mark_eV": -8.1, "upper_mark_eV": -7.6}, "In 5s": {"electrons_per_atom": 1.4, "centre_eV": -6.69, "lower_mark_eV": -9.4, "upper_mark_eV": -1.9}, "In 5p": {"electrons_per_atom": 3.3, "centre_eV": -3.62, "lower_mark_eV": -7.2, "upper_mark_eV": -0.8}}, "states_at_the_fermi_level_per_eV_per_atom": 0.19, "mean_states_per_eV_per_atom_in_ranges_from_the_fermi_level": {"−1.5 to 0 eV": 0.26, "−0.3 to 0 eV": 0.21, "0 to 0.3 eV": 0.18, "0 to 1.5 eV": 0.25}, "shares_at_the_fermi_level_percent": {"In 5p": 48, "Cu 3d": 14, "In 5s": 6, "the rest": 32}, "states_at_the_fermi_level_per_eV_per_atom_of_its_element": {"Cu 3d": 0.05, "Zn 3d": 0.006, "In 5s": 0.045, "In 5p": 0.36}}, "ground_state": {"method": "r²SCAN", "program": "our DFT code", "energy_above_hull_meV_per_atom": 113, "magnetic_order": "none"}, "notes_on_the_results": {"notes": ["Within 1.5 eV of the Fermi level the density of states, per eV and atom and averaged over about 0.1 eV, is highest (0.34) at +1.30 eV. Within 1.5 eV of the Fermi level it is lowest (0.17) at +0.20 eV."]}, "run_times": {"this_property": ["Our DFT code, r²SCAN single point with density of states (8 atoms, 384 k-points, 2,475-point k-mesh for the density of states): 17 s on 16 vCPUs (Intel Xeon)."]}}